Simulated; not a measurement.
{"formula": "Cu5AuZn2", "space_group": "Pbam", "property": "optical response and colour of a metal", "method": {"name": "r²SCAN", "program": "dft", "known_error": "In our tests on 21 metals, its reflectance near 633 nm missed the measured one by 4 percentage points in the median, but by 19 to 28 in copper, TiN and AuAl₂, and in an earlier test by 38 in VN."}, "notes": ["The spectrum is that of independent particles, without local fields or spin–orbit coupling. The free electrons' damping isn't calculated, but taken as 0.1 eV. The transitions between bands are smeared by 0.1 eV, and their lifetimes, which would smooth peaks and dips, are left out.", "A reflectance is a flat surface's at normal incidence, and the colour is that of its mirror reflection in daylight. They and ε are means over polarisations. The film is free-standing and has that mean ε, and the sunlight is AM1.5G. The sphere is far smaller than the wavelength, and a value for a range is a mean over photon energy.", "r²SCAN puts the filled d bands of Cu too high, so any transitions from them begin too low, in a true metal by some tenths of an eV.", "The lowest plasmon is taken as the first energy at which ε₁ rises through zero with an ε₂ under 2, or under 5 if that zero is sharp."], "values": {"unscreened_plasma_energy_of_free_electrons_eV": 7.29, "least_unscreened_plasma_energy_over_polarisations_eV": 7.17, "polarisation_of_plasmon_and_onset": "none, as they are those of the mean ε", "lowest_plasmon_eV": null, "interband_onset_eV": null, "reflectance_percent": {"450 nm": 48, "550 nm": 69, "633 nm": 84, "650 nm": 87}, "permittivity_at_633_nm": {"ε1": -13, "ε2": 4.8}, "interband_ε2": {"0.5 eV": 120, "0.75 eV": 32, "1 eV": 14, "1.25 eV": 7.4, "1.5 eV": 4.6, "2 eV": 4.5, "3 eV": 8.3, "5 eV": 5.4}, "plasmonic_quality_−ε1/ε2_at_633_nm": 2.8, "colour_CIELAB": {"L*": 87, "a*": 3, "b*": 18, "C*": 19}, "sunlight_absorbed_by_an_opaque_piece_percent": 19, "daylight_through_a_10_nm_film_percent": 46, "width_of_hyperbolic_range_eV": 0.0, "absorption_of_a_small_sphere_in_water_um2_per_um3": {"400 to 700 nm": 28, "700 to 1350 nm": 0.94}, "mean_interband_ε2_from_800_to_2500_nm": 25}, "structure": {"cell": {"a": 5.244, "b": 10.5, "c": 3.704}, "sites": [["Cu", "2a", 0, 0, 0], ["Cu", "4g", 0.0021, 0.2451, 0], ["Cu", "4h", 0.2433, 0.1306, 0.5], ["Au", "2c", 0, 0.5, 0], ["Zn", "4h", 0.2417, 0.8707, 0.5]], "relaxed_in": "r²SCAN", "starting_structure": "a calculated one from the Alexandria database"}, "ground_state": {"method": "r²SCAN", "program": "dft", "energy_above_hull_meV_per_atom": 5, "magnetic_order": "none"}, "notes_on_the_results": {"notes": ["The free electrons' plasma energy is 7.29 eV (7.2 along a, 7.4 along b and 7.3 along c). The mean ε₁ first rises through zero at 10.03 eV, but with an ε₂ of 2.1 that is too damped to count as a plasmon. With such a loss a zero counts only if its width is under a fifth of its energy, and this one's width is more than that energy. The mean ε has no plasmon up to 21 eV.", "Up to 8 eV, the mean ε₂ of the transitions between bands has a local peak of 8.8 at 3.3 eV. It is already over 1 at 0.3 eV, the lowest energy that is looked at, so no onset is given.", "The absorption of a small sphere of it in water has no strong, clear peak between 0.5 and 5 eV, but rises to 95 μm² per μm³ by 5 eV. The sphere's plasmon needs ε₁ near −3.5 and a small ε₂."]}, "run_times": {"this_property": ["r²SCAN single point with independent-particle optics (16 atoms, 288 k-points, 144-point k-mesh for the optics, 206 bands, k·p interpolation between the k-points): 7.9 min on 4 vCPUs (Intel Xeon)."]}}